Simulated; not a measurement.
{"formula": "BiB3O6", "space_group": "C2", "property": "the elastic constants, and the bulk, shear and Young's moduli, in a hybrid", "method": {"name": "small strains in a hybrid, starting from the crystal as relaxed in PBE0", "program": "dft", "run_in": "PBE0", "as_run": ["The DFT code strained the relaxed crystal in PBE0. Its stresses are corrected for a coarse k-mesh by runs of r²SCAN."], "by_quantity": ["bulk modulus: PBE0, Hill's mean"], "in_general": "The crystal is strained slightly along each independent direction, in the hybrid that relaxed it and its own magnetic order. Each cell's atoms are relaxed on a coarse k-mesh, and r²SCAN's change of stress on a fine one corrects for that, except in a magnetic or correlated insulator, or where a strain nearly closes r²SCAN's gap. The moduli are Hill's means at 0 K. The DFT code relaxes the crystal and each strained cell's atoms, and gives the stresses. Our own scripts combine them and fit the constants."}, "notes": ["The DFT code strained the relaxed crystal in PBE0. Its stresses are corrected for a coarse k-mesh by runs of r²SCAN."], "caution": "Some of these results are doubtful; see the notes after them.", "values": {"bulk_modulus_in_GPa": 52, "shear_modulus_in_GPa": 29, "Young's_modulus_in_GPa": 73}, "structure": {"cell": {"a": 6.911, "b": 5.385, "c": 6.595, "beta": 105.39}, "sites": [["Bi", "2a", 0, 0, 0], ["B", "2b", 0, 0.7536, 0.5], ["B", "4c", 0.25, 0.5872, 0.3059], ["O", "4c", 0.0941, 0.9171, 0.6823], ["O", "4c", 0.1532, 0.5972, 0.4561], ["O", "4c", 0.2112, 0.7197, 0.1229]], "relaxed_in": "PBE0", "starting_structure": "a measured one from the Crystallography Open Database"}, "notes_on_the_results": {"notes": ["Elastic constants in GPa (atoms relaxed under strains of about 1%, x along a and y in the plane of a and b): C₁₁ = 186, C₁₂ = 70.0, C₁₃ = 62.7, C₂₂ = 50.7, C₂₃ = 11.1, C₃₃ = 128, C₄₄ = 9.6, C₅₅ = 72.2, C₆₆ = 70.8, C₁₅ = −56.8, C₂₅ = 3.3, C₃₅ = −63.8, C₄₆ = −9.3.", "A polycrystal, by Hill's mean: bulk modulus 52.5 GPa, shear modulus 28.8 GPa, Young's modulus 73.0 GPa, Poisson's ratio 0.27. The crystal is so anisotropic that the mean is only a rough guide, since Reuss's and Voigt's bounds put the bulk modulus between 32.4 and 72.6 GPa and the shear modulus between 12.2 and 45.3 GPa.", "Held at the hybrid's lattice and not its own, and with its atoms relaxed, r²SCAN gives a bulk modulus of 50.2 GPa and a shear modulus of 27.4 GPa."]}, "run_times": {"this_calculation": ["r²SCAN relaxation in a fixed cell for the elastic constants, 9 runs (10 atoms, 192 k-points): from 8 s (6 steps) to 28 s (7 steps) on 16 vCPUs (AMD EPYC), summing to 2.1 min.", "PBE0 relaxation in a fixed cell for the elastic constants, 8 runs (10 atoms, 30 k-points): from 7 s to 21 s (both of those: 4 steps) on 16 vCPUs, summing to 1.8 min.", "r²SCAN single point for the elastic constants, 16 runs (10 atoms): from 3 s (30 k-points) to 13 s (192 k-points) on 4 vCPUs (AMD EPYC), summing to 1.9 min.", "Together these used 70 vCPU-minutes."]}}